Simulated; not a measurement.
{"formula": "VRh4Zn2Ge", "space_group": "P4/mmm", "property": "magnetic moments under pressure", "method": {"name": "r²SCAN, from cells of slightly less and more volume with the shape and atoms relaxed, at 0 K", "program": "dft", "known_error": "In our tests of r²SCAN on three strongly magnetic metals, the net moment's fall with pressure was within 12% of the measured one in two of them, but three times too small in YFe₂, and in 29 crystals whose d ln m/d ln V was 1 or more, another meta-GGA found no magnetic order in half, and typically differed by a factor of two in the rest."}, "notes": ["The remaining notes are on the crystal's structure and ground state.", "r²SCAN can give a metal moments that are too large, or that the real one lacks, and can choose the wrong order."], "values": {"log_moment_slope_with_log_volume": 1.79, "hydrostatic_bulk_modulus_GPa": 211}, "structure": {"cell": {"a": 4.229, "c": 6.018}, "sites": [["V", "1a", 0, 0, 0], ["Rh", "4i", 0, 0.5, 0.2551], ["Zn", "1b", 0, 0, 0.5], ["Zn", "1c", 0.5, 0.5, 0], ["Ge", "1d", 0.5, 0.5, 0.5]], "relaxed_in": "r²SCAN", "starting_structure": "a calculated one from the Open Quantum Materials Database"}, "ground_state": {"method": "r²SCAN", "program": "dft", "energy_above_hull_meV_per_atom": 27, "magnetic_order": "antiferromagnetic"}, "notes_on_the_results": {"notes": ["With 2% less and more volume (steps of 0.02 in ln V), and the shape and atoms relaxed, in the same magnetic order, the pressure changes by +4.43 and −4.01 GPa, which is a bulk modulus of 211 GPa. Each 1% of volume changes a by 0.35% and c by 0.31%.", "The integral of the spin density's size, which is 0.20 μB per atom, changes by −3.55% when squeezed and by +3.62% when stretched, so d ln m/d ln V is 1.79."]}, "run_times": {"this_property": ["r²SCAN relaxation in a fixed cell, 7 runs (16 atoms, 392 k-points, spin-polarised): from 16 s (1 step) to 46 s (3 steps) on 16 vCPUs (AMD EPYC), summing to 3.5 min."]}}